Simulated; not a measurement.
{"formula": "AgPb2NpS5", "space_group": "Cmc2_1", "property": "magnetic ground state among collinear orders", "method": {"name": "r²SCAN+rVV10", "program": "dft", "known_error": "On compounds of Ce, Yb and the actinides in our tests, it told rightly whether a magnet has a net moment or is an antiferromagnet in 29 of 41, and gave moments to 30 of 43 that have no magnetic order."}, "notes": ["The moments are spins alone, and a site's is that within a sphere whose radius is about 0.4 of its atom's shortest bond.", "A label such as S1 counts that element's sites, in the structure's order.", "The values with spin–orbit coupling rest on a further run, with no atom moved and the spins started along c. All the others leave it out. A small change in an actinide's spin doesn't show that the coupling matters little.", "A partly filled 5f shell has several states in r²SCAN, and a calculation can end in one that is up to 0.1 eV per atom above the lowest, with another gap and another ranking of the magnetic orders.", "The moments on neptunium are the spins alone, without the orbital moment, which opposes the spin and is usually as large or larger. The real moments on neptunium, and their order, may be quite different, or they may vanish.", "r²SCAN puts the filled 5f levels of neptunium too high and the empty ones too low, so the real gap may be much wider than r²SCAN's."], "caution": "Some of these results are doubtful; see the notes after them.", "values": {"magnetic_order": "ferromagnetic", "kind_of_order_is_decided_in_this_method": false, "net_moment_μB_per_formula_unit": 2.0, "magnetisation_T": 0.11, "site_moments_μB": {"Ag": -0.06, "Np": 2.43, "S1": -0.04, "S2": -0.12, "S3": -0.12, "S4": -0.11, "S5": -0.14}, "with_spin_orbit": {"sizes_of_spin_moments_μB": {"Np": 2.21}, "net_spin_moment_μB_per_formula_unit": 1.88}, "without_it_on_the_same_k_points": {"sizes_of_spin_moments_μB": {"Np": 2.43}, "net_spin_moment_μB_per_formula_unit": 2.0}, "list_of_orders": [{"order": "spins opposed in none of the Np–Np pairs at 4.01 Å, half at 6.80 Å and none at 8.74 Å", "energy_meV_per_magnetic_atom": 0.0}, {"order": "parallel spins", "energy_meV_per_magnetic_atom": 0}, {"order": "spins opposed in none of the Np–Np pairs at 4.01 Å, all at 6.80 Å and none at 8.74 Å", "energy_meV_per_magnetic_atom": 0.1}, {"order": "spins opposed in none of the Np–Np pairs at 4.01 Å, none at 6.80 Å and all at 8.74 Å", "energy_meV_per_magnetic_atom": 1.3}, {"order": "spins opposed in all of the Np–Np pairs at 4.01 Å, half at 6.80 Å and half at 8.74 Å", "energy_meV_per_magnetic_atom": 28}]}, "structure": {"cell": {"a": 4.014, "b": 17.003, "c": 12.759}, "sites": [["Ag", "4a", 0, 0.0649, 0], ["Pb", "4a", 0, 0.3871, 0.1466], ["Pb", "4a", 0, 0.4019, 0.7842], ["Np", "4a", 0, 0.2854, 0.4201], ["S", "4a", 0, -0.001, 0.1713], ["S", "4a", 0, 0.1336, 0.441], ["S", "4a", 0, 0.2094, 0.0556], ["S", "4a", 0, 0.2275, 0.7815], ["S", "4a", 0, 0.4328, 0.3814]], "relaxed_in": "r²SCAN+rVV10", "starting_structure": "a calculated one from the Alexandria database"}, "ground_state": {"method": "r²SCAN+rVV10", "program": "dft", "energy_above_hull_meV_per_atom": 70}, "notes_on_the_results": {"notes": ["By their coarse meshes of k-points, the list's energies can be several meV off.", "The magnetic order is undecided, since the lowest states are too close to rank with confidence. One of them has opposed spins and no net moment, and the values are for another.", "This is the lowest state found from nine collinear starts. The list's distances and energies, per Np, are from rougher runs with fewer k-points, on the structure relaxed from parallel spins. The gap depends on the order: in r²SCAN+rVV10 and on the same k-points, another state, with opposed spins and no net moment, has a gap that is 0.07 eV wider. The list leaves out further states, from +1.9 up."]}}